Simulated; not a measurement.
{"formula": "TiNiRhIn", "space_group": "I-4m2", "property": "orbital make-up of the electronic states", "method": {"name": "r²SCAN, with Löwdin's projections of the states", "program": "our DFT code", "known_error": "In our tests on 61 crystals, our DFT code and VASP agreed within 0.05 eV on a centre and 1 point on a share nine times in ten, but another choice of orbitals often changes a share by 10 to 60% of itself, and typically moves a centre by 0.1 eV, or by 0.3 for an early metal's d and 0.7 for a metal's p."}, "notes": ["Our DFT code projects the states on free atoms' orbitals, made orthogonal by Löwdin's method, and our own script averages over energy, so counts and shares are approximate.", "A shell's centre is the mean energy of the middle 80% of its filled states, over all its element's atoms, and its marks are the means around their 10% and 90% points. Its count includes its share of the bonds, so a formally empty shell has one too.", "Energies are from the Fermi level, and states are counted down to −12 eV, or −17 for Ti 3d, In 5s and In 5p. A shell may have gaps between its marks, so its centre is a mean and needn't be a level. Weight in a distant band can pull a mark far out, and the centre too.", "Densities of states are of both spins, and are converged to about 5%, except beside narrow peaks and in dips. Those at the Fermi level are averaged over about 0.1 eV, so beside a steep edge they take in its tail.", "The rest of the states lies in shells that aren't named, such as most elements' outer s, or in no orbital, as between the atoms. Most metals' empty p shells aren't projected on, so their neighbours' counts and shares take in part of that weight.", "These states are calculated without spin–orbit coupling, which would split In 5p."], "values": {"filled_shells": {"Ti 3d": {"electrons_per_atom": 2.8, "centre_eV": -2.34, "lower_mark_eV": -4.9, "upper_mark_eV": -0.4}, "Ni 3d": {"electrons_per_atom": 8.9, "centre_eV": -2.15, "lower_mark_eV": -3.5, "upper_mark_eV": -1.3}, "Rh 4d": {"electrons_per_atom": 8.4, "centre_eV": -3.03, "lower_mark_eV": -4.6, "upper_mark_eV": -1.5}, "In 5s": {"electrons_per_atom": 1.2, "centre_eV": -6.95, "lower_mark_eV": -8.6, "upper_mark_eV": -2.6}, "In 5p": {"electrons_per_atom": 2.5, "centre_eV": -3.56, "lower_mark_eV": -5.9, "upper_mark_eV": -0.9}}, "states_at_the_fermi_level_per_eV_per_atom": 0.33, "mean_states_per_eV_per_atom_in_ranges_from_the_fermi_level": {"−1.5 to 0 eV": 0.57, "−0.3 to 0 eV": 0.49, "0 to 0.3 eV": 0.97, "0 to 1.5 eV": 0.98}, "shares_at_the_fermi_level_percent": {"Ti 3d": 35, "Ni 3d": 26, "Rh 4d": 18, "In 5p": 15, "the rest": 6}, "states_at_the_fermi_level_per_eV_per_atom_of_its_element": {"Ti 3d": 0.46, "Ni 3d": 0.35, "Rh 4d": 0.23, "In 5s": 0.004, "In 5p": 0.21}}, "structure": {"cell": {"a": 4.066, "c": 7.156}, "sites": [["Ti", "2a", 0, 0, 0], ["Ni", "2c", 0, 0.5, 0.25], ["Rh", "2d", 0, 0.5, 0.75], ["In", "2b", 0, 0, 0.5]], "relaxed_in": "r²SCAN", "starting_structure": "a calculated one from the Alexandria database"}, "ground_state": {"method": "r²SCAN", "program": "our DFT code", "energy_above_hull_meV_per_atom": 70, "magnetic_order": "none"}, "notes_on_the_results": {"notes": ["Within 1.5 eV of the Fermi level the density of states, per eV and atom and averaged over about 0.1 eV, is highest (1.90) at +0.30 eV. It stays above half of that from +0.18 to +0.42 eV. Within 1.5 eV of the Fermi level it is lowest (0.24) at +0.60 eV."]}, "run_times": {"this_property": ["Our DFT code, r²SCAN single point with density of states (4 atoms, 10×10×10 k-mesh, 19×19×19 k-mesh for the density of states): 47 s on 4 vCPUs (AMD EPYC)."]}}